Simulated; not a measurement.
{"formula": "MnPd2Au", "space_group": "Fm-3m", "property": "relaxed structure and formation energy", "method": {"name": "r²SCAN", "program": "dft", "known_error": "On magnetic metals in our tests, it missed measured formation enthalpies by 0.08 eV per atom and volumes by 2% on average. Its competing phases and elements may have used any of our builds. Put on one zero, their energies agreed within 0.13 meV per atom in nine of ten, but about one magnetic run in fifty ended in another state."}, "notes": ["A learned potential took the relaxation's first steps, and DFT finished it. No distortion of lower symmetry was looked for, except any that an order of spins or orbitals brings, so the crystal may be unstable against one.", "The values with spin–orbit coupling rest on a further run, with no atom moved and the spins started along c. All the others leave it out.", "The hull is built from a list of measured and predicted phases of these elements, in the same method. Most of those were relaxed by a learned potential and then loosely by DFT, which in a few left the potential's cell as it was.", "In our tests the cohesive energies of 22 transition metals missed by 0.4 eV per atom on average, and a compound carries its elements' errors in proportion.", "The states at the Fermi level are averaged over about 0.1 eV.", "The formation energy is relative to antiferromagnetic δ-Mn (lower in r²SCAN than its usual form), fcc Pd (ferromagnetic in r²SCAN, unlike the real metal; the moments lower that metal by about 10 meV per Pd atom) and fcc Au.", "The relaxed crystal is itself among the listed phases, one from the Materials Project.", "r²SCAN can give a metal moments that are too large, or that the real one lacks, and can choose the wrong order."], "caution": "Some of these results are doubtful; see the notes after them.", "values": {"formation_energy_eV_per_atom": -0.344, "energy_above_hull_meV_per_atom": 64, "cohesive_energy_eV_per_atom": 4.06, "band_gap_eV": 0.0, "states_at_fermi_level_per_eV_per_atom": 0.23, "unenhanced_sommerfeld_coefficient_mJ_per_K2_per_mol_of_atoms": 0.54, "density_g_per_cm3": 12.27, "volume_Å3_per_atom": 15.72, "magnetic_order": "antiferromagnetic", "kind_of_order_is_decided_in_this_method": false, "net_moment_μB_per_formula_unit": 0.0, "formation_energy_with_spin_orbit_eV_per_atom": -0.347, "band_gap_with_spin_orbit_eV": 0.0, "states_at_fermi_level_with_spin_orbit_per_eV_per_atom": 0.24, "dimensions_of_bonding": 3, "is_polar": false, "nearest_neighbours_Å": {"Mn–Pd": 2.73, "Pd–Au": 2.73}, "neighbours": {"Mn": "8 Pd at 2.73 Å and 6 Au at 3.16 Å", "Pd": "4 Au at 2.73 Å, 4 Mn at 2.73 Å and 6 Pd at 3.16 Å", "Au": "8 Pd at 2.73 Å and 6 Mn at 3.16 Å"}, "lowest_mixture_of_other_formulas": [{"formula": "Mn2Pd3Au3", "space_group": "Cmmm", "share_of_atoms": 0.5, "formation_energy_eV_per_atom": -0.396, "structure_is_from": "our own calculations"}, {"formula": "Mn2Pd5Au", "space_group": "Pbam", "share_of_atoms": 0.5, "formation_energy_eV_per_atom": -0.381, "structure_is_from": "OQMD"}], "energy_above_that_mixture_meV_per_atom": 44}, "structure": {"cell": {"a": 6.313}, "sites": [["Mn", "4a", 0, 0, 0], ["Pd", "8c", 0.25, 0.25, 0.25], ["Au", "4b", 0.5, 0.5, 0.5]], "relaxed_in": "r²SCAN", "before_relaxation": {"source": "a calculated one from the Alexandria database", "space_group": "Fm-3m", "cell": {"a": 6.356}, "sites": [["Mn", "4a", 0, 0, 0], ["Pd", "8c", 0.25, 0.25, 0.25], ["Au", "4b", 0.5, 0.5, 0.5]]}}, "notes_on_the_results": {"notes": ["The crystal lies 64 meV per atom above another structure of this formula, one from Alexandria in space group P4/mmm. That structure has a formation energy of −0.409 eV per atom and 15.5 Å³ per atom, and is listed with 4 atoms in its primitive cell. On its own mesh of k-points, that structure's gap is zero in r²SCAN.", "The magnetic order is undecided, since the lowest states are too close to rank with confidence."]}, "run_times": {"relaxation_and_ground_state": ["The learned potential PET-OMat, first guess at the structure, which DFT may not use (4 atoms): 8 s on 4 vCPUs (AMD EPYC).", "r²SCAN single point, 6 runs (spin-polarised): from 5 s (4 atoms, 5×5×5 k-mesh) to 24 s (8 atoms, 720 k-points) on 4 vCPUs (Intel Xeon), summing to 79 s.", "r²SCAN single point (16 atoms, 256 k-points, spin-polarised, light settings): 15 s on 16 vCPUs (Intel Xeon).", "r²SCAN relaxation (4 atoms, 9×9×9 k-mesh, spin-polarised, 5 steps): 9 s on 4 vCPUs (Intel Xeon).", "r²SCAN relaxation (4 atoms, 15×15×15 k-mesh, spin-polarised, 4 steps): 13 s on 16 vCPUs (Intel Xeon).", "r²SCAN single point (8 atoms, 720 k-points, spin-polarised): 19 s on 16 vCPUs (AMD EPYC).", "r²SCAN single point with band energies (8 atoms, 720 k-points, bands at 186 k-points, spin-polarised): 24 s on 16 vCPUs (Intel Xeon).", "r²SCAN single point with density of states (8 atoms, 245 k-points, 1,960-point k-mesh for the density of states, spin-polarised): 8 s on 16 vCPUs (Intel Xeon).", "r²SCAN+SOC single point with density of states (8 atoms, 245 k-points, 1,960-point k-mesh for the density of states): 32 s on 16 vCPUs (Intel Xeon).", "Together these used 36 vCPU-minutes."]}}